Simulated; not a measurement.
{"formula": "BaCuCrSe3", "space_group": "P2_1/m", "property": "relaxed structure and formation energy", "method": {"name": "r²SCAN", "program": "dft", "known_error": "On compounds other than oxides and halides in our tests, it missed measured formation enthalpies by 0.06 eV per atom and volumes by 1.6% on average. Its competing phases and elements may have used one too. Put on one zero, their energies agreed within 0.13 meV per atom in nine of ten, but about one magnetic run in fifty ended in another state."}, "notes": ["A learned potential took the relaxation's first steps, and DFT finished it. No distortion of lower symmetry was looked for, except any that an order of spins or orbitals brings, so the crystal may be unstable against one.", "The hull is built from a list of measured and predicted phases of these elements, in the same method. Most of those were relaxed by a learned potential and then loosely by DFT, which in a few left the potential's cell as it was.", "In our tests the cohesive energies of 22 transition metals missed by 0.4 eV per atom on average, and a compound carries its elements' errors in proportion.", "A label such as Se1 counts that element's sites, in the structure's order.", "The formation energy is relative to bcc Ba, fcc Cu, antiferromagnetic bcc Cr and trigonal Se.", "Our list of phases has no other structure of this formula, so none was compared.", "Its gap is called direct or indirect in the zone of the magnetic cell, which is twice as large as the crystal's primitive cell and folds its bands.", "r²SCAN can choose the wrong magnetic order, or give one to a crystal that really has none."], "caution": "Some of these results are doubtful; see the notes after them.", "values": {"formation_energy_eV_per_atom": -1.192, "energy_above_hull_meV_per_atom": 17, "cohesive_energy_eV_per_atom": 4.03, "band_gap_eV": 0.47, "gap_is_direct": true, "least_direct_gap_eV": 0.47, "density_g_per_cm3": 5.8, "volume_Å3_per_atom": 23.35, "magnetic_order": "antiferromagnetic", "kind_of_order_is_decided_in_this_method": true, "net_moment_μB_per_formula_unit": 0.0, "dimensions_of_bonding": 3, "is_polar": false, "nearest_neighbours_Å": {"Cu–Se": 2.45, "Cr–Se": 2.54, "Ba–Se": 3.27}, "neighbours": {"Ba": "8 Se (7 at 3.27 to 3.44 and 1 at 4.25 Å), 3 Cu (1 at 3.47 and 2 at 3.64 Å), 2 Ba at 3.98 Å and 2 Cr at 4.16 and 4.19 Å [1 more Se at 4.50 Å]", "Cu": "4 Se (1 at 2.45, 2 at 2.49 and 1 at 2.50 Å) and 2 Cu at 2.59 Å [CuSe₄ tetrahedron, angles 102 to 117°]", "Cr": "6 Se at 2.54 to 2.62 Å [CrSe₆ octahedron, angles 81 to 100°]", "Se1": "1 Cu at 2.45 Å, 2 Cr at 2.62 Å and 3 Ba (2 at 3.29 and 1 at 3.44 Å)", "Se2": "3 Cr (1 at 2.54 and 2 at 2.60 Å) and 2 Ba at 3.27 Å", "Se3": "3 Cu (2 at 2.49 and 1 at 2.50 Å), 1 Cr at 2.59 Å and 3 Ba (2 at 3.27 and 1 at 4.25 Å)"}, "shortest_distances_of_other_pairs_Å": {"Cu–Cr": 3.32, "Cr–Cr": 3.8}, "lowest_mixture_of_other_formulas": [{"formula": "CuCr2Se4", "space_group": "Fd-3m", "share_of_atoms": 0.583, "formation_energy_eV_per_atom": -0.709, "structure_is_from": "the Materials Project"}, {"formula": "BaSe", "space_group": "Fm-3m", "share_of_atoms": 0.333, "formation_energy_eV_per_atom": -2.389, "structure_is_from": "the Materials Project"}, {"formula": "Cu", "share_of_atoms": 0.083}], "energy_above_that_mixture_meV_per_atom": 17}, "structure": {"cell": {"a": 8.128, "b": 3.98, "c": 9.095, "beta": 107.73}, "sites": [["Ba", "2e", 0.2109, 0.25, 0.2603], ["Cu", "2e", 0.0742, 0.25, 0.5864], ["Cr", "2e", 0.6707, 0.25, 0.149], ["Se", "2e", 0.1244, 0.25, 0.866], ["Se", "2e", 0.5369, 0.25, 0.858], ["Se", "2e", 0.7575, 0.25, 0.4471]], "relaxed_in": "r²SCAN", "before_relaxation": {"source": "a calculated one from the Alexandria database", "space_group": "P2_1/m", "cell": {"a": 8.077, "b": 4.013, "c": 9.188, "beta": 107.92}, "sites": [["Ba", "2e", 0.2137, 0.25, 0.2629], ["Cu", "2e", 0.0756, 0.25, 0.5884], ["Cr", "2e", 0.672, 0.25, 0.1493], ["Se", "2e", 0.124, 0.25, 0.867], ["Se", "2e", 0.5363, 0.25, 0.8611], ["Se", "2e", 0.7532, 0.25, 0.4449]]}}, "notes_on_the_results": {"notes": ["Through its 8 Se, Ba shares faces with 2 Ba and 1 Cr, edges with 4 Ba, 3 Cu and 3 Cr, and corners with 6 Cu and 6 Cr. Through its 4 Se, Cu shares edges with 3 Ba, 2 Cu and 2 Cr, and corners with 6 Ba, 2 Cu (Cu–Se–Cu 106°) and 1 Cr. Through its 6 Se, Cr shares a face with 1 Ba, edges with 3 Ba, 2 Cu and 4 Cr, and corners with 6 Ba and 1 Cu.", "Without a U, the gap in r²SCAN of a compound with moments on an open d shell can be several times too narrow."]}, "run_times": {"relaxation_and_ground_state": ["The learned potential PET-OMat, first guess at the structure, which DFT may not use (12 atoms): 11 s on 4 vCPUs (AMD EPYC).", "r²SCAN single point, 7 runs (12 atoms): from 17 s (72 k-points, light settings) to 38 s (72 k-points, spin-polarised, light settings) on 4 vCPUs (AMD EPYC), summing to 2.9 min.", "r²SCAN single point, 13 runs (spin-polarised): from 11 s (12 atoms, 96 k-points, light settings) to 49 s (48 atoms, 24 k-points, light settings) on 16 vCPUs, summing to 5.1 min.", "r²SCAN relaxation (12 atoms, 72 k-points, spin-polarised, 6 steps): 19 s on 16 vCPUs (AMD EPYC).", "r²SCAN single point with band energies, 2 runs (24 atoms, 72 k-points, spin-polarised): 30 s (bands at 5 k-points) and 84 s (bands at 100 k-points) on 16 vCPUs (AMD EPYC).", "Together these used 2.2 vCPU-hours."]}}